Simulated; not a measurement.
{"formula": "BaSr3O4", "space_group": "Pm-3m", "property": "large polarons", "method": {"name": "r²SCAN, by Fröhlich's model and Feynman's solution of it, from the band masses, the Born charges and the vibrations at Γ", "program": "dft", "known_error": "In our tests on six simple semiconductors and halides, the electrons' coupling lay within 20% of the value that follows from measurements in five (listed by Devreese, arXiv:cond-mat/0004497) and was half of it in CuCl (whose measured phonon we took from memory), and holes, edges of d or f bands and compounds of Pb, Bi or Po weren't tested."}, "notes": ["Masses are in electron masses, at the polar phonons' energy from each band edge, and α is the Fröhlich coupling. The model leaves out short-range forces, which can trap a carrier whatever its α.", "The remaining notes are on the crystal's structure and ground state.", "The gap in r²SCAN is typically 20 to 30% too narrow, by our tests."], "caution": "Some of these results are doubtful; see the notes after them.", "structure": {"cell": {"a": 5.272}, "sites": [["Ba", "1a", 0, 0, 0], ["Sr", "3c", 0, 0.5, 0.5], ["O", "1b", 0.5, 0.5, 0.5], ["O", "3d", 0.5, 0, 0]], "relaxed_in": "r²SCAN", "starting_structure": "a calculated one from the Materials Project"}, "values": {"electron_frohlich_coupling": 2.95, "electron_polaron_binding_meV": 159, "electron_polaron_mass_m_e": 1.0, "hole_frohlich_coupling": 5.1, "hole_polaron_binding_meV": 285, "hole_polaron_mass_m_e": null, "mean_longitudinal_polar_phonon_meV": 52}, "ground_state": {"method": "r²SCAN", "program": "dft", "energy_above_hull_meV_per_atom": 43, "magnetic_order": "none"}, "notes_on_the_results": {"notes": ["ε∞ is 3.62 and ε₀ is 30.6, and 1/ε∞ − 1/ε₀, as a mean over directions, is 0.243. The longitudinal polar modes that screen most lie between 34 and 57 meV.", "Electrons, at Γ: the conductivity mass is 0.53, and α uses ⟨√m⟩² = 0.55, over 3 bands. Summed over the polar modes, α is 2.95, and with a mean phonon of 52 meV the length √(ħ/2mω) is 11.6 Å. The polaron is bound by 159 meV, and its mass is 1.0. The bands' mixing, which is left out, would make the polaron heavier.", "Holes, at Γ: the conductivity mass is 1.1, and α uses ⟨√m⟩² = 1.6, over 3 bands. Summed over the polar modes, α is 5.10, and with a mean phonon of 52 meV the length √(ħ/2mω) is 6.7 Å. The polaron is bound by 285 meV, and its mass is 9.1. With the band's anisotropy, the coupling is taken to add to the polaron's mass as α = 6.27 would in a round band. The bands' mixing, which is left out, would make the polaron heavier. By direction and band, the masses run from about 0.34 to 8.4 or more, so one mass stands for them only roughly. The polaron's mass counts as no value, since at so strong a coupling it rises steeply with any error in α, and the carrier may trap itself.", "The remaining notes are on the crystal's structure and ground state.", "Another structure of this formula, one from Alexandria in space group Cmmm, lies 17 meV per atom below the crystal."]}, "run_times": {"this_property": ["r²SCAN DFPT Γ-point phonons, permittivity and Born charges with their ground state (8 atoms, 5×5×5 k-mesh, further k-points of its own for the field's response): 18 s on 16 vCPUs (AMD EPYC).", "r²SCAN single point with band energies (8 atoms, 54 k-points, bands at 49 k-points): 8 s on 4 vCPUs (AMD EPYC).", "Together these used 5.3 vCPU-minutes."]}}